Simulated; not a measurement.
{"formula": "Mg3AsN", "space_group": "P4/mbm", "property": "effective masses", "method": {"name": "r²SCAN without spin–orbit coupling or phonons, as the bare bands' conductivity masses, averaged over each edge's carriers at 300 K", "program": "The DFT code and BoltzTraP2 26.3.1", "known_error": "In our tests against HSE06 with spin–orbit coupling, r²SCAN's mean masses were 8% off for the electrons of 12 semiconductors and 13% off for the holes of nine, which were mostly too light."}, "notes": ["A carrier's mass is the harmonic mean over directions.", "The distance to the next band is the least at one k-point, among the states within 0.1 eV of the edge.", "Spin–orbit coupling splits a degenerate valence top, and can make the holes' density-of-states mass lighter.", "The remaining notes are on the crystal's structure and ground state.", "The gap in r²SCAN is typically 20 to 30% too narrow, by our tests."], "structure": {"cell": {"a": 5.942, "c": 4.213}, "sites": [["Mg", "2a", 0, 0, 0], ["Mg", "4h", 0.2289, 0.7289, 0.5], ["As", "2d", 0, 0.5, 0], ["N", "2b", 0, 0, 0.5]], "relaxed_in": "r²SCAN", "starting_structure": "a calculated one from the Open Quantum Materials Database"}, "values": {"electron_mass_mₑ": 0.33, "electron_masses_by_direction_mₑ": {"in the ab plane": 0.4, "along c": 0.25}, "electron_density_of_states_mass_mₑ": 0.64, "effective_density_of_conduction_states_at_300_K_per_cm3": 1.3e+19, "conduction_bottom_at": "Γ", "distance_to_the_next_conduction_band_eV": 0.0, "hole_mass_mₑ": 0.56, "hole_masses_by_direction_mₑ": {"in the ab plane": 0.46, "along c": 0.95}, "hole_density_of_states_mass_mₑ": 0.97, "effective_density_of_valence_states_at_300_K_per_cm3": 2.4e+19, "valence_top_at": "Γ", "distance_to_the_next_valence_band_eV": 0.0}, "ground_state": {"method": "r²SCAN", "program": "dft", "energy_above_hull_meV_per_atom": 0, "magnetic_order": "none"}, "notes_on_the_results": {"notes": ["Two bands meet at the conduction bottom.", "Two bands meet at the valence top."]}, "run_times": {"this_property": ["r²SCAN single point with band energies (10 atoms, 72 k-points, bands at 48 k-points): 9 s on 4 vCPUs (AMD EPYC).", "r²SCAN single point with band energies, 5 runs (10 atoms, 72 k-points): from 7 s (bands at 172 k-points) to 8 s (bands at 320 k-points) on 16 vCPUs (AMD EPYC), summing to 39 s.", "BoltzTraP2, band interpolation and Boltzmann transport (10 atoms, 7 bands, 631 irreducible k-points): 19 s on 4 vCPUs (Intel Xeon).", "Together these used 12 vCPU-minutes."]}}